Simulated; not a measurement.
{"formula": "Cs2MgZnCl6", "space_group": "R-3m", "property": "refractive index and optical absorption", "method": {"name": "r²SCAN+rVV10 by independent particles, moved to HSE06's gap, without excitons, local fields, phonons or spin–orbit coupling", "program": "dft", "known_error": "In our tests on 54 crystals with direct gaps over 1.2 eV, it missed the refractive index measured below the gap by 3% on average, while Abbe numbers were about a quarter too high, and absorption near the edge was often only half the measured."}, "notes": ["The onsets rest on HSE06's gap, which is too narrow in such halides, and leave out excitons, which lower a real edge and so take back part of that error. In our tests on five, that gap lay from 1.5 eV under the measured edge of absorption to 0.3 above it.", "The remaining notes are on the crystal's structure and ground state.", "The gap of a halide in r²SCAN+rVV10 is typically 25 to 35% too narrow, by our tests."], "structure": {"cell": {"a": 7.144, "c": 35.299}, "sites": [["Cs", "6c", 0, 0, 0.1264], ["Cs", "6c", 0, 0, 0.2902], ["Mg", "3a", 0, 0, 0], ["Mg", "3b", 0, 0, 0.5], ["Zn", "6c", 0, 0, 0.4123], ["Cl", "18h", 0.157, 0.843, 0.4563], ["Cl", "18h", 0.1662, 0.8338, 0.6258]], "relaxed_in": "r²SCAN+rVV10", "starting_structure": "a calculated one from the Alexandria database"}, "values": {"refractive_index_at_long_wavelengths": 1.75, "electronic_permittivity": 3.07, "refractive_index_at_589_nm": 1.77, "refractive_index_at_589_nm_by_polarisation": {"across c": 1.77, "along c": 1.78}, "birefringence_at_long_wavelengths": 0.003, "birefringence_at_589_nm": 0.003, "abbe_number": 46, "onset_of_direct_absorption_at_1_per_μm_eV": 5.28, "onset_above_band_gap_eV": 0.29, "onset_of_direct_absorption_at_10_per_μm_eV": 6.55, "direct_absorption_at_589_nm_per_μm": 0, "efficiency_of_an_ideal_solar_cell_0.5_μm_thick_by_direct_absorption_percent": 0.0}, "ground_state": {"method": "r²SCAN+rVV10", "program": "dft", "energy_above_hull_meV_per_atom": 15, "magnetic_order": "none"}, "notes_on_the_results": {"notes": ["Every transition is moved up by 0.82 eV, which makes the least direct gap 4.99 eV, as in HSE06. That is also its band gap.", "The transition across r²SCAN+rVV10's least direct gap, at Γ, is forbidden or nearly so: its Kane energy 2|p|²/m is under 0.01 eV. The first transition at that point whose mean Kane energy is 1 eV or more lies 0.30 eV higher.", "The polarisations' onsets lie close together: their spread, from where one reaches 1 per μm to where all do, is 0.05 eV.", "Up to 12 eV, the mean ε₂, smoothed by 0.1 eV, has peaks of 0.66 at 7.0 eV and 4.7 at 9.5 eV."]}, "run_times": {"this_property": ["HSE06 single point with band energies (20 atoms, 16 k-points, bands at 2 k-points): 35 s on 16 vCPUs (Intel Xeon).", "r²SCAN+rVV10 single point with independent-particle optics (20 atoms, 32 k-points, 176 bands, k·p interpolation between the k-points): 89 s on 4 vCPUs (Intel Xeon).", "r²SCAN+rVV10 single point with independent-particle optics (20 atoms, 32 k-points, 1 k-point for the optics, 47 empty bands): 56 s on 4 vCPUs (Intel Xeon).", "Together these used 19 vCPU-minutes."]}}